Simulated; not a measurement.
{"formula": "Rb3La2InO6", "space_group": "C2/m", "property": "Bader charges", "method": {"name": "r²SCAN, with Bader's analysis of the density", "program": "our DFT code", "known_error": "In our tests on over 100 crystals, our DFT code's and VASP's mean charges of an element differed by 0.01 e in the median, and by about 0.3 e at most, in perchlorates, where our DFT code's match a calculation with all the electrons."}, "notes": ["A Bader charge is not an oxidation state: in a salt it's usually smaller, and in an alloy it also counts how the atoms share the space.", "Our own script averages the atoms' charges, and gives any maximum of the density on a bond between two like atoms of a non-metal or metalloid to those atoms.", "The remaining notes are on the crystal's structure and ground state.", "The gap in r²SCAN is typically 20 to 30% too narrow, by our tests."], "structure": {"cell": {"a": 6.235, "b": 10.798, "c": 6.85, "beta": 107.57}, "sites": [["Rb", "2a", 0, 0, 0], ["Rb", "4g", 0, 0.3376, 0], ["La", "4h", 0, 0.1669, 0.5], ["In", "2d", 0, 0.5, 0.5], ["O", "4i", 0.2474, 0, 0.6815], ["O", "8j", 0.2166, 0.3438, 0.6815]], "relaxed_in": "r²SCAN", "starting_structure": "a calculated one from the Alexandria database"}, "values": {"mean_charges_e": {"Rb": 0.81, "La": 2.07, "In": 1.85, "O": -1.4}, "mean_basin_volumes_Å3": {"Rb": 24.0, "La": 19.1, "In": 13.2, "O": 16.1}}, "ground_state": {"method": "r²SCAN", "program": "our DFT code", "energy_above_hull_meV_per_atom": 52, "magnetic_order": "none"}, "run_times": {"this_property": ["Our DFT code, r²SCAN single point with Bader charges (12 atoms, 180 k-points): 38 s on 4 vCPUs (Intel Xeon)."]}}